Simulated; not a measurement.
{"material": "amorphous SiO₂/largely crystalline HfO₂ with an oxide layer of 75% Sm and 25% P", "family": "dipole layers between amorphous silica and largely crystalline hafnia", "design": {"dopant": "Sm", "codopant": "P", "share": 25}, "added_cations_1e14_per_cm2": {"P": 1.81, "Sm": 5.44}, "method": "Learned potentials made this structure. NEP89 quenched the two films, and PET-MAD relaxed them, and then, with every mass set to 25 u, melted the middle of the stack at 5000 K, held it at 3200 K for 4.5 ps, cooled it to 1400 K in 9 ps and then to 100 K, and relaxed it. r²SCAN in our DFT code at 500 eV (PAW, Γ point, dipole correction) then relaxed it for up to 12 steps, towards 0.12 eV/Å. Atoms tagged 0 stayed where the potentials put them, and those tagged 2 moved as one body. The undoped stacks' and crystalline oxides' values were calculated beforehand in our DFT code, with the same PAW files. A threshold shift is the vacuum step of a blank, which is the same stack with a layer of HfO₂, less this stack's. The learned potential is poor for open 4f shells, so it melted Y in place of Sm, and only the DFT relaxation tells the two apart. There Sm is trivalent, with its 4f electrons held in the core, so their levels are left out of the gap. In trials with P alone, no chain of bonds joined the silica to the hafnia in 3 of 16 cells. The shift of such a cell is that of two separate faces with the oxide between them, and not of a bonded gate stack.", "check_against_measurements": "This method missed its check: for six elements, differences between mean shifts were 0.32 V off, where 0.25 was allowed and predicting no change gives 0.44. That supports a large change's direction, and not its size. The other quantities are unchecked. No measured shift was compared for P. No measured shift was compared for Sm.", "limits": "There is no silicon channel, gate metal or fixed charge, and the layer was put at the interface by hand. The potentials have no explicit long-range electrostatics. PET-MAD's energies favour large dipoles more than r²SCAN's do, so it probably exaggerates differences between layers. The slab's free faces can set its gap. The melt's height is fixed by an assumed volume for each oxide, which the added thickness mostly repeats.", "note": "This is one small glass. Its step scatters from glass to glass by 0.6 to 1.2 V, depending on the layer, so only the mean of many is a prediction. A state's shares are as our DFT code divides it among the atoms, and another division would give other shares.", "caution": "Some of these results are doubtful; see the notes after them.", "zero_of_the_shifts": "The blank only adds HfO₂ to HfO₂, which should shift nothing, yet its vacuum step lies 0.26 ± 0.05 V from that of the stack with no layer, for an unknown cause. So the zero of these shifts is unsure by about that much, and those from the blank were mostly more negative than the measured ones.", "threshold_shift_of_all_cells_V": {"mean": -0.531, "standard_error": 0.08, "cells": 126, "mean_from_the_stack_with_no_layer": -0.278}, "r2SCAN": {"vacuum_step_hafnia_less_silica_eV": -3.034, "slab_gap_eV": 3.21, "highest_filled_state_shares": {"Si": 0.03, "O": 0.95, "Hf": 0.0, "Sm": 0.02, "P": 0.0}, "lowest_empty_state_shares": {"Si": 0.0, "O": 0.4, "Hf": 0.6, "Sm": 0.0, "P": 0.0}, "threshold_shift_V": 1.102, "largest_force_left_eV_per_angstrom": 0.119, "dopants": {"P": {"effective_coordination_number": 3.91, "oxygen_bond_angstrom": 1.533, "share_of_its_oxygens_on_Si": 0.12, "share_of_its_oxygens_on_Hf": 0.38}, "Sm": {"effective_coordination_number": 5.62, "oxygen_bond_angstrom": 2.346, "share_of_its_oxygens_on_Si": 0.54, "share_of_its_oxygens_on_Hf": 0.5}}, "Si_O_Si_bridges": 39, "oxygens_on_one_Si": 18, "O_O_bonds": 0}, "structure_from_the_learned_potentials": {"cell_angstrom": [10.5, 10.5, 29.0], "elements": "Si O O O O Si Si O O O Si O Si O O Si Si O Si Si O O O O O O O Si O O Si O O O O O O O Si O Si Si O O Si O Si O O O O Si O O O O Si O O O Si O O Si O O Si O O Si Si Si O Hf Hf O O O O O O O O Hf O Hf O O O O O Hf O Hf O Hf O O O O O Hf Hf O O Hf Hf O O O O O Hf Hf O O O O Hf Hf O O O O Hf Hf O O O O Hf Hf O O Hf Hf O Hf Hf O O O Hf O Sm O O Sm O O O Sm Sm P O O O O O P Sm O O O Sm O", "tags": "0000010110110111001010101011001011000011011001010110110111100001101001002212221211111122212121211221211122121112221111221221121112222221122122111111111111111111111111", "positions_angstrom": [[2.89, 8.423, 5.681], [7.888, 6.806, 6.03], [8.286, 2.009, 7.008], [9.665, 8.575, 5.533], [4.387, 8.602, 5.106], [8.991, 2.9, 11.258], [6.776, 9.222, 8.563], [4.193, 3.575, 9.507], [1.051, 4.938, 13.253], [8.072, 8.752, 7.699], [0.457, 10.024, 12.35], [2.303, 4.208, 11.017], [1.938, 3.24, 6.748], [7.132, 10.481, 9.503], [5.682, 4.961, 15.677], [9.069, 5.521, 9.831], [1.843, 8.073, 8.222], [3.144, 2.26, 6.269], [6.668, 7.111, 10.857], [1.388, 6.0, 6.223], [5.873, 2.004, 10.478], [4.971, 0.527, 5.516], [1.96, 9.444, 12.164], [1.742, 9.541, 5.324], [8.282, 6.752, 10.601], [8.966, 5.626, 8.218], [10.489, 5.718, 10.513], [6.788, 4.985, 16.832], [0.643, 9.047, 7.681], [0.4, 2.81, 6.444], [0.549, 1.324, 9.969], [2.182, 4.626, 5.986], [4.23, 8.403, 11.744], [0.155, 8.876, 18.031], [7.006, 9.18, 5.271], [5.868, 2.868, 5.96], [1.496, 6.551, 7.755], [10.315, 5.756, 5.926], [2.714, 8.25, 11.356], [6.287, 8.051, 9.586], [8.16, 8.385, 6.105], [6.807, 0.755, 10.92], [8.185, 1.536, 11.332], [10.125, 0.452, 6.054], [8.85, 5.644, 6.594], [2.152, 1.683, 10.018], [0.329, 9.528, 6.144], [2.217, 8.253, 9.78], [4.987, 1.571, 8.02], [8.384, 4.124, 10.411], [2.069, 6.814, 11.939], [9.874, 1.693, 7.025], [0.119, 0.009, 10.816], [6.229, 10.4, 12.11], [2.157, 7.042, 5.246], [5.846, 5.76, 11.049], [7.49, 9.955, 16.209], [6.676, 9.476, 14.958], [10.476, 2.623, 10.742], [5.635, 9.435, 7.436], [4.702, 1.822, 6.427], [6.578, 3.609, 8.322], [3.113, 8.473, 7.298], [2.343, 5.208, 12.281], [0.238, 0.718, 13.443], [1.97, 3.516, 8.333], [2.648, 3.25, 9.771], [10.328, 1.296, 8.51], [8.047, 4.34, 6.13], [5.464, 2.702, 9.105], [7.188, 3.207, 6.852], [5.518, 9.542, 5.823], [3.452, 2.19, 22.066], [10.451, 0.719, 23.459], [1.783, 7.581, 18.002], [6.947, 2.189, 22.071], [5.196, 4.677, 23.836], [5.202, 7.118, 23.887], [3.565, 8.717, 18.287], [5.203, 9.926, 23.832], [2.043, 3.869, 15.949], [8.623, 3.547, 20.227], [1.779, 0.768, 19.153], [3.322, 10.111, 19.746], [1.974, 10.01, 15.558], [10.273, 4.691, 19.699], [10.448, 4.717, 21.879], [10.446, 7.441, 22.074], [10.456, 9.968, 21.875], [6.826, 8.069, 18.478], [1.704, 9.923, 23.83], [8.854, 7.407, 18.116], [3.449, 4.718, 21.881], [3.615, 4.556, 19.8], [10.449, 2.192, 22.073], [6.816, 9.804, 19.543], [1.702, 8.817, 20.225], [3.45, 7.438, 22.076], [8.697, 4.677, 23.835], [3.196, 6.157, 18.659], [6.954, 7.436, 22.068], [6.933, 4.735, 19.863], [9.104, 2.222, 17.147], [1.684, 3.948, 20.198], [1.704, 1.865, 23.883], [3.452, 0.719, 23.458], [5.432, 8.98, 13.375], [8.695, 7.121, 23.894], [8.474, 6.035, 19.649], [8.616, 8.814, 16.575], [2.005, 7.09, 16.204], [3.456, 9.963, 21.876], [6.95, 5.971, 23.463], [8.698, 3.307, 22.361], [5.21, 6.005, 20.398], [4.249, 10.276, 14.564], [8.091, 5.955, 16.879], [7.217, 3.422, 17.454], [6.948, 0.721, 23.462], [8.699, 8.557, 22.359], [8.723, 9.01, 20.018], [1.697, 4.673, 23.835], [8.703, 9.93, 23.827], [5.334, 3.41, 20.176], [1.844, 2.613, 17.385], [1.699, 8.554, 22.359], [2.631, 1.654, 14.307], [5.098, 0.641, 19.482], [0.38, 1.633, 16.254], [5.197, 1.87, 23.889], [5.198, 3.309, 22.361], [5.202, 8.555, 22.36], [1.693, 7.116, 23.889], [6.95, 9.967, 21.878], [10.445, 5.969, 23.464], [4.991, 7.247, 18.9], [3.568, 3.245, 18.266], [1.7, 3.307, 22.359], [3.446, 5.969, 23.466], [4.795, 7.226, 14.323], [8.697, 1.87, 23.888], [6.951, 4.714, 21.88], [0.023, 10.142, 19.593], [9.27, 0.952, 18.695], [5.889, 5.624, 13.2], [5.193, 8.758, 20.28], [3.656, 4.998, 13.203], [10.353, 9.986, 15.287], [10.148, 8.784, 13.071], [9.143, 3.538, 15.227], [6.765, 7.68, 12.407], [0.84, 2.865, 14.222], [3.452, 5.757, 15.298], [8.418, 4.016, 13.942], [8.548, 5.531, 13.685], [6.715, 0.074, 17.566], [9.34, 3.322, 12.838], [5.91, 5.47, 18.154], [0.019, 3.437, 18.104], [3.089, 0.499, 15.185], [5.281, 1.96, 17.805], [0.214, 6.34, 18.579], [8.473, 0.746, 15.853], [6.997, 3.606, 13.729], [10.098, 6.625, 12.408], [3.49, 1.21, 16.592]]}, "structure_after_r2SCAN": {"cell_angstrom": [10.5, 10.5, 29.0], "elements": "Si O O O O Si Si O O O Si O Si O O Si Si O Si Si O O O O O O O Si O O Si O O O O O O O Si O Si Si O O Si O Si O O O O Si O O O O Si O O O Si O O Si O O Si O O Si Si Si O Hf Hf O O O O O O O O Hf O Hf O O O O O Hf O Hf O Hf O O O O O Hf Hf O O Hf Hf O O O O O Hf Hf O O O O Hf Hf O O O O Hf Hf O O O O Hf Hf O O Hf Hf O Hf Hf O O O Hf O Sm O O Sm O O O Sm Sm P O O O O O P Sm O O O Sm O", "tags": "0000010110110111001010101011001011000011011001010110110111100001101001002212221211111122212121211221211122121112221111221221121112222221122122111111111111111111111111", "positions_angstrom": [[2.89, 8.423, 5.681], [7.888, 6.806, 6.03], [8.286, 2.009, 7.008], [9.665, 8.575, 5.533], [4.387, 8.602, 5.106], [9.006, 2.812, 11.182], [6.776, 9.222, 8.563], [4.189, 3.574, 9.527], [0.906, 5.046, 13.163], [8.072, 8.752, 7.699], [0.488, 10.012, 12.232], [2.231, 4.148, 11.015], [1.938, 3.24, 6.748], [7.136, 10.497, 9.463], [5.727, 4.838, 15.5], [9.063, 5.443, 9.796], [1.843, 8.073, 8.222], [3.144, 2.26, 6.269], [6.611, 7.053, 10.78], [1.388, 6.0, 6.223], [5.903, 2.034, 10.468], [4.971, 0.527, 5.516], [1.998, 9.433, 12.166], [1.742, 9.541, 5.324], [8.21, 6.625, 10.565], [8.966, 5.626, 8.218], [10.456, 5.672, 10.514], [6.865, 5.196, 16.554], [0.643, 9.047, 7.681], [0.4, 2.81, 6.444], [0.596, 1.276, 9.924], [2.182, 4.626, 5.986], [4.234, 8.346, 11.654], [0.144, 9.191, 17.676], [7.006, 9.18, 5.271], [5.868, 2.868, 5.96], [1.496, 6.551, 7.755], [10.315, 5.756, 5.926], [2.704, 8.242, 11.31], [6.284, 8.057, 9.57], [8.16, 8.385, 6.105], [6.802, 0.753, 10.867], [8.213, 1.448, 11.306], [10.125, 0.452, 6.054], [8.85, 5.644, 6.594], [2.192, 1.645, 9.983], [0.329, 9.528, 6.144], [2.201, 8.297, 9.763], [4.987, 1.571, 8.02], [8.418, 4.0, 10.286], [2.051, 6.826, 11.848], [9.874, 1.693, 7.025], [0.177, -0.088, 10.687], [6.172, 10.378, 12.012], [2.157, 7.042, 5.246], [5.742, 5.731, 10.898], [7.461, 10.126, 15.895], [6.764, 9.464, 14.674], [10.53, 2.52, 10.803], [5.635, 9.435, 7.436], [4.702, 1.822, 6.427], [6.578, 3.609, 8.322], [3.113, 8.473, 7.298], [2.214, 5.241, 12.2], [0.27, 0.734, 13.271], [1.97, 3.516, 8.333], [2.648, 3.226, 9.755], [10.328, 1.296, 8.51], [8.047, 4.34, 6.13], [5.46, 2.711, 9.093], [7.188, 3.207, 6.852], [5.518, 9.542, 5.823], [3.424, 2.478, 21.658], [10.423, 1.008, 23.051], [1.745, 7.891, 17.635], [6.919, 2.478, 21.663], [5.168, 4.966, 23.428], [5.174, 7.407, 23.479], [3.532, 8.997, 17.908], [5.175, 10.215, 23.424], [1.926, 3.926, 15.737], [8.603, 3.787, 19.872], [1.717, 1.066, 18.854], [3.358, 10.409, 19.338], [2.066, 10.06, 15.473], [10.244, 4.944, 19.333], [10.42, 5.006, 21.471], [10.418, 7.729, 21.666], [10.428, 10.257, 21.467], [6.854, 8.333, 18.191], [1.676, 10.212, 23.422], [8.856, 7.635, 17.839], [3.42, 5.007, 21.472], [3.593, 4.891, 19.368], [10.421, 2.481, 21.665], [6.862, 10.119, 19.149], [1.692, 9.098, 19.837], [3.421, 7.727, 21.668], [8.669, 4.966, 23.427], [3.232, 6.399, 18.017], [6.925, 7.725, 21.66], [6.93, 4.949, 19.448], [9.074, 2.348, 16.883], [1.673, 4.23, 19.791], [1.675, 2.154, 23.474], [3.424, 1.008, 23.049], [5.405, 8.959, 13.25], [8.667, 7.41, 23.486], [8.464, 6.258, 19.33], [8.564, 9.012, 16.375], [1.63, 7.359, 15.839], [3.427, 10.252, 21.468], [6.922, 6.259, 23.055], [8.67, 3.596, 21.953], [5.101, 6.322, 19.971], [4.361, 10.331, 14.543], [8.141, 6.196, 16.546], [7.32, 3.741, 17.377], [6.92, 1.01, 23.054], [8.671, 8.846, 21.951], [8.744, 9.175, 19.706], [1.669, 4.962, 23.427], [8.675, 10.218, 23.419], [5.279, 3.722, 19.792], [1.776, 2.733, 17.239], [1.67, 8.843, 21.951], [2.712, 1.644, 14.095], [5.106, 0.955, 19.121], [0.358, 1.675, 16.136], [5.169, 2.159, 23.481], [5.17, 3.598, 21.953], [5.174, 8.844, 21.952], [1.665, 7.404, 23.48], [6.922, 10.255, 21.47], [10.416, 6.258, 23.056], [4.999, 7.563, 18.473], [3.532, 3.543, 17.904], [1.672, 3.596, 21.951], [3.418, 6.257, 23.058], [4.732, 7.247, 14.301], [8.669, 2.158, 23.48], [6.922, 5.003, 21.472], [-0.016, 10.388, 19.271], [8.993, 1.069, 18.503], [5.741, 5.512, 13.093], [5.162, 9.08, 19.872], [3.48, 4.971, 13.178], [10.399, 9.941, 15.15], [10.12, 8.829, 12.964], [9.015, 3.565, 15.112], [6.735, 7.609, 12.336], [0.859, 2.872, 13.97], [3.233, 5.871, 15.271], [8.252, 3.91, 13.81], [8.244, 5.431, 13.594], [6.606, 0.262, 17.175], [9.264, 3.339, 12.74], [5.961, 5.804, 17.794], [-0.054, 3.593, 17.835], [3.148, 0.556, 15.053], [5.306, 2.316, 17.357], [0.239, 6.632, 18.319], [8.44, 0.903, 15.563], [6.893, 3.348, 13.591], [9.852, 6.652, 12.391], [3.441, 1.357, 16.434]]}, "notes_on_the_results": {"known_limit": "Where our DFT code holds a lanthanide's 4f shell in the core, it uses pslibrary's PAW files with an added f projector. That projector was set by agreement with VASP, so a repeat in VASP isn't wholly independent. "}, "run_times": ["melt and quench of 2 cells with the learned potential PET-MAD, 64 runs (166 atoms): 2,978 to 6,451 s each on 4 vCPUs (AMD EPYC, Intel Xeon).", "r²SCAN relaxation in our DFT code, 128 runs (166 atoms): 169 to 1,270 s each on 16 vCPUs (AMD EPYC, Intel Xeon).", "HSE06 single point in our DFT code, 3 runs (166 atoms): 434 to 578 s each on 16 vCPUs (AMD EPYC)."]}